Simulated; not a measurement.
{"formula": "Rb2SeBr4Cl2", "space_group": "I4/mmm", "property": "spin–orbit splittings at the band edges", "method": {"name": "r²SCAN with spin–orbit coupling", "program": "dft", "known_error": "In our tests on 11 semiconductors with no atom heavier than tellurium, r²SCAN's split-off energies were typically 5% under the measured ones (in Carrier and Wei, arXiv:cond-mat/0403409), while its gaps are usually too narrow, and its spin splittings have had only one test against measurement (Sakano et al., arXiv:1205.3005)."}, "notes": ["The bands, and so the gap, were made self-consistent with spin–orbit coupling, with no atom moved.", "The crystal has an inversion, which with time reversal keeps every level twofold, so no band's spins are split.", "Coordinates of k are in the reciprocal axes of the conventional cell.", "The remaining notes are on the crystal's structure and ground state.", "The gap of a halide in r²SCAN+rVV10 is typically 25 to 35% too narrow, by our tests."], "structure": {"cell": {"a": 7.32, "c": 10.201}, "sites": [["Rb", "4d", 0, 0.5, 0.25], ["Se", "2a", 0, 0, 0], ["Br", "8h", 0.2489, 0.2489, 0], ["Cl", "4e", 0, 0, 0.2369]], "relaxed_in": "r²SCAN+rVV10", "starting_structure": "a calculated one, made by putting other elements into a structure from the Materials Project or the Crystallography Open Database and relaxing it with the learned potential PET-OMat"}, "values": {"r²SCAN_gap_without_the_coupling_eV": 1.96, "r²SCAN_gap_with_the_coupling_eV": 1.9, "valence_top_at": "Γ", "conduction_bottom_at": "zone-boundary point k = (0.5, 0, 0.5)", "valence_spin_splitting_meV": 0, "valence_spin_splitting_coefficient_α_eV_Å": 0, "conduction_spin_splitting_meV": 0, "conduction_spin_splitting_coefficient_α_eV_Å": 0}, "ground_state": {"method": "r²SCAN+rVV10", "program": "dft", "energy_above_hull_meV_per_atom": 4, "magnetic_order": "none"}, "notes_on_the_results": {"notes": ["Without the coupling, neither edge is a threefold level that lies clear of the other bands, so no split-off energy is given.", "The remaining notes are on the crystal's structure and ground state.", "The crystal's relaxation began in space group I4/m with 9 atoms in the primitive cell, and ended within 0.03 Å of the higher symmetry of space group I4/mmm."]}, "run_times": {"this_property": ["r²SCAN single point, 2 runs (9 atoms): 7 s (75 k-points) and 7 s (5×5×5 k-mesh) on 4 vCPUs.", "r²SCAN single point with band energies, 4 runs (9 atoms, 75 k-points): from 7 s (bands at 10 k-points) to 12 s (bands at 38 k-points) on 4 vCPUs, summing to 38 s.", "r²SCAN+SOC single point with band energies (9 atoms, 75 k-points, with a search for the band edges over many further k-points): 11 s on 16 vCPUs (AMD EPYC).", "Together these used 6.4 vCPU-minutes."]}}